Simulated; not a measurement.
{"property": "hyperfine couplings of a paramagnetic defect, as ESR and ENDOR would see them", "host": "wurtzite GaN", "formula": "GaN", "defect": "Be on a site of Ga next to Ca on a site of Ga", "symbol": "Be_Ga–Ca_Ga", "charge": -1, "spin_S": "1/2", "method": "Every coupling is calculated by DFT, and not measured, in the plane-wave PAW program VASP 6.6.1 (a patched build), with the tensors as in Szász, Hornos, Marsman and Gali (Phys. Rev. B 88, 075202). Each is under its method's name: the screened hybrid HSE06; DD-PBE0, an unscreened hybrid with a share of 1/ε∞ = 0.184 of exact exchange (with ε∞ from r²SCAN in our DFT code); the meta-GGA r²SCAN; or the GGA PBEsol. With less exact exchange a trapped carrier tends to spread further. The cell has 156 sites, on r²SCAN's lattice from our DFT code, with the Γ point alone, a cutoff of 405 eV and the PAW files Be_sv, Ca_sv_GW, Ga_d_GW and N. The starting structure and the spin came from an earlier search over sites, shapes and spins, in r²SCAN and HSE06 in our DFT code. HSE06 relaxed it at that spin, aiming at forces under 0.05 eV/Å. Each method was then made self-consistent at that one structure and spin, from HSE06's orbitals. To show the one k-point's error, which is probably smaller in the hybrids, PBEsol was also run on a 2×2×2 Monkhorst–Pack mesh. The contact term includes VASP's perturbative term for the core's polarisation at N, which VASP finds with a GGA's potential in every method. It leaves out the frozen core's polarisation at Ca and Ga. The calculation is scalar-relativistic, with no spin–orbit coupling, and so has no g shift and no orbital term. It has no vibrations either. Nuclear spins, moments and abundances are from EasySpin's table, after Stone (IAEA INDC(NDS)-0658 and 0650).", "lab_check": "For nuclei other than transition-metal guests' own, the method passed its check against 73 measured couplings of 45 centres: HSE06's median error in a coupling's size was 7%, with 65 within 30%. DD-PBE0's was 7%, r²SCAN's 10% and PBEsol's 19%. HSE06's median error in 16 measured quadrupole couplings' sizes was 8%, and 58 of 71 centres had the point group of their source's model. Signs weren't checked, and many of the measured values were read from abstracts or from others' tables. Another 8 measured centres have no finished calculation.", "known_error": "In tests in HSE06 on a few centres, the largest coupling of the atom with the most spin changed by up to 7% in a cell twice as large (5 centres, in SiC, AlN, Si₃N₄ and HfO₂), by up to 3% with a higher cutoff and finer grids (9 centres), and by under 1% when relaxed further (10). In the first two of those tests, weaker couplings changed by up to 11% and 6%. All of those were at the Γ point. For five more centres in smaller cells of InGaZnO₄, In₂O₃ and ZnO, three of them at a mean-value point, the higher cutoff and finer grids changed none by over 4%. In narrower gaps the spin reaches further, and the errors are larger: for Se⁺ in Si, in PBEsol, 512 sites on a mesh changed the nearest Si's coupling by about 20%, and a weaker one by over a factor of two. Each PAW file was tested on a few small radicals or free ions, against all-electron X2C in PySCF in the same functional, with the coupling's operator by our own code. Each isotope below has VASP's error in a for the worst test with s-like spin, and for the worst with pure p or d spin, whose a comes from polarisation alone, where there was such a test. Those errors are percentages of the all-electron HSE06 value, and a positive one lies on the side away from zero. With p or d spin, much of r²SCAN's and PBEsol's difference from HSE06 in a is this error in the core's treatment, so b and the atoms' spins compare the functionals more fairly. The field gradients weren't tested in that way. Quadrupole couplings of B, Zn, Ga, Ge and In may be somewhat off. Searching 61 defects again, with three times the random moves, found a lower state at 7 of their 183 stable charges (4%).", "definitions": "Couplings are for H = S·A·I, with the state's whole spin S, and include the sign of the isotope's magnetic moment. The isotropic part a is the contact term. The axial part b is half of the dipolar principal value of largest size, so an axial tensor has a + 2b along its axis and a − b across it. At g = 2, 28.0 MHz splits a line by 1 mT. Vzz is the electric field gradient's principal value of largest size, and η is |Vxx − Vyy|/|Vzz|. In the methods other than HSE06, b and Vzz are from the principal values whose axes lie nearest to HSE06's. An atom's spin is the net spin, in electrons, of all the space that is nearer to it than to any other atom, so a vacancy's is shared among its neighbours. The parts by angular momentum are those within its PAW sphere, which misses much of a diffuse orbital and can take in some of a neighbour's. Places are in Å from the defect's middle. They and the axes are in the Cartesian frame of the primitive cell below. A small v is a vacancy.", "notes": ["The quadrupole coupling of Be may be somewhat too large, through its PAW file.", "In r²SCAN the a of Be is a little rough. "], "structure_in_HSE06": {"in_words": "One Be lies on a 4-fold site of Ga, with 4 N at 1.79 to 1.81 Å. One Ca lies on a 4-fold site of Ga, with 4 N at 2.20 to 2.25 Å. Those two atoms are 3.14 Å apart.", "atoms_as_element_x_y_z_spin": ["Be -0.76 -1.37 0.06 -0.01", "Ca 0.76 1.37 -0.06 0.05", "N -2.24 -2.15 -0.57 0.09", "N -1.08 0.23 -0.69 0.78", "N 0.77 -2.12 -0.56 0.00", "N -0.72 -1.26 1.87 0.00", "N 2.67 0.46 -0.67 0.01", "N 0.87 3.52 -0.66 0.00", "N 0.86 1.49 2.17 0.00"]}, "spin_on_all_atoms_by_element": {"HSE06": {"Be": -0.01, "Ca": 0.05, "Ga": -0.01, "N": 0.97}, "DD-PBE0": {"Be": -0.01, "Ca": 0.05, "Ga": 0.0, "N": 0.96}, "r²SCAN": {"Be": -0.01, "Ca": 0.04, "Ga": -0.01, "N": 0.97}, "PBEsol": {"Be": 0.0, "Ca": 0.04, "Ga": 0.01, "N": 0.95}, "PBEsol on the mesh": {"Be": 0.0, "Ca": 0.04, "Ga": 0.01, "N": 0.95}}, "isotopes": {"⁴³Ca": {"I": "7/2", "γ/2π_MHz/T": -2.869, "Q_barn": -0.0408, "natural_abundance_percent": 0.135, "tests_on_radicals": {"with s-like spin": {"all_electron_a_in_HSE06_MHz": -299, "VASP's_error_percent": {"HSE06": 2, "r²SCAN": 3, "PBEsol": 3}}, "VASP's_error_in_b_in_HSE06_percent": -3}}, "⁹Be": {"I": "3/2", "γ/2π_MHz/T": -5.983, "Q_barn": 0.0529, "natural_abundance_percent": 100.0, "tests_on_radicals": {"with s-like spin": {"all_electron_a_in_HSE06_MHz": -180, "VASP's_error_percent": {"HSE06": 0, "r²SCAN": -8, "PBEsol": 1}}, "VASP's_error_in_b_in_HSE06_percent": -4}}, "¹⁴N": {"I": "1", "γ/2π_MHz/T": 3.078, "Q_barn": 0.02044, "natural_abundance_percent": 99.632, "tests_on_radicals": {"with s-like spin": {"all_electron_a_in_HSE06_MHz": 127, "VASP's_error_percent": {"HSE06": 2, "r²SCAN": 13, "PBEsol": 5}}, "with pure p spin": {"all_electron_a_in_HSE06_MHz": 26.2, "VASP's_error_percent": {"HSE06": 6, "r²SCAN": 67, "PBEsol": 22}}, "VASP's_error_in_b_in_HSE06_percent": 3}}, "⁶⁹Ga": {"I": "3/2", "γ/2π_MHz/T": 10.248, "Q_barn": 0.171, "natural_abundance_percent": 60.108, "tests_on_radicals": {"with s-like spin": {"all_electron_a_in_HSE06_MHz": 1783, "VASP's_error_percent": {"HSE06": -1, "r²SCAN": -3, "PBEsol": 0}}, "with pure p spin": {"all_electron_a_in_HSE06_MHz": -310, "VASP's_error_percent": {"HSE06": 22, "r²SCAN": 31, "PBEsol": 5}}, "VASP's_error_in_b_in_HSE06_percent": -2}}}, "about_the_shells": "No symmetry was imposed on the runs. The approximate point group has those of the crystal's operations that keep the nearby atoms within 0.07 Å (0.2 Å in a flexible network, if its bonds match), and the main spins and their couplings within 15%, in HSE06 or on a mesh if one was run. Spins and tensors are averaged over it, since the supercell and its k-point often have less symmetry than the defect. Where they split like nuclei by more than that, the group found is too low. A shell is the nuclei of one element that lie about as far from the defect's middle and whose principal values match within about 5% of the largest, by symmetry or by chance. Its values are their mean, and its place, neighbours and axis are those of one of them. Only the defect's own atoms, those with the most spin and the most strongly coupled are given, and none that lies nearly as close to the defect's image in the next cell. The values are for one frozen structure, whose spin can be gathered on fewer atoms than ESR finds. A real centre that hops or tunnels between like distortions shows their average, and one on another of the host's sites may differ.", "approximate_point_group": "C1", "shells": [{"nucleus": "⁴³Ca", "count": 1, "role": "the defect's own", "place_Å": "0.76 1.37 -0.06", "from_the_nearest_atom_with_the_most_spin_Å": 2.25, "neighbours": "4 N at 2.20 to 2.25 Å", "spin_on_each_atom": {"HSE06": 0.047, "DD-PBE0": 0.046, "r²SCAN": 0.045, "PBEsol": 0.042, "PBEsol on the mesh": 0.043}, "spin_in_its_sphere_in_HSE06": {"s": 0.009, "p": 0.011, "d": 0.029}, "isotropic_a_MHz": {"HSE06": -24.3, "DD-PBE0": -20.4, "r²SCAN": -18.5, "PBEsol": -3.13, "PBEsol on the mesh": -2.82}, "axial_b_MHz": {"HSE06": -6.88, "DD-PBE0": -6.85, "r²SCAN": -6.8, "PBEsol": -6.39, "PBEsol on the mesh": -6.72}, "principal_values_in_HSE06_MHz": [-38.0, -17.4, -17.4], "axis_of_b_in_HSE06": "0.84 0.47 0.28", "quadrupole_coupling_eQVzz/h_MHz": {"HSE06": -2.47, "DD-PBE0": -2.4, "r²SCAN": -2.16, "PBEsol": -1.82, "PBEsol on the mesh": -1.96}, "η_in_HSE06": 0.31}, {"nucleus": "⁹Be", "count": 1, "role": "the defect's own", "place_Å": "-0.76 -1.37 0.06", "from_the_nearest_atom_with_the_most_spin_Å": 1.8, "neighbours": "4 N at 1.79 to 1.81 Å", "spin_on_each_atom": {"HSE06": -0.008, "DD-PBE0": -0.007, "r²SCAN": -0.009, "PBEsol": -0.002, "PBEsol on the mesh": -0.002}, "spin_in_its_sphere_in_HSE06": {"s": -0.003, "p": -0.007}, "isotropic_a_MHz": {"HSE06": 4.6, "DD-PBE0": 4.39, "r²SCAN": 5.07, "PBEsol": 3.22, "PBEsol on the mesh": 3.16}, "axial_b_MHz": {"HSE06": -1.03, "DD-PBE0": -0.97, "r²SCAN": -0.91, "PBEsol": -0.68, "PBEsol on the mesh": -0.68}, "principal_values_in_HSE06_MHz": [6.01, 5.24, 2.54], "axis_of_b_in_HSE06": "-0.23 0.87 -0.44", "quadrupole_coupling_eQVzz/h_MHz": {"HSE06": 0.37, "DD-PBE0": 0.36, "r²SCAN": 0.33, "PBEsol": 0.28, "PBEsol on the mesh": 0.28}, "η_in_HSE06": 0.44}, {"nucleus": "¹⁴N", "count": 1, "role": "the one with the most spin in HSE06", "place_Å": "-1.08 0.23 -0.69", "neighbours": "1 Be at 1.80 Å, 2 Ga at 1.96 to 1.98 Å and 1 Ca at 2.25 Å", "spin_on_each_atom": {"HSE06": 0.784, "DD-PBE0": 0.755, "r²SCAN": 0.736, "PBEsol": 0.58, "PBEsol on the mesh": 0.591}, "spin_in_its_sphere_in_HSE06": {"s": 0.021, "p": 0.517}, "isotropic_a_MHz": {"HSE06": 30.8, "DD-PBE0": 28.2, "r²SCAN": 51.9, "PBEsol": 20.8}, "core's_part_of_a_in_HSE06_MHz": -37.4, "axial_b_MHz": {"HSE06": 36.8, "DD-PBE0": 35.7, "r²SCAN": 35.2, "PBEsol": 27.0, "PBEsol on the mesh": 27.5}, "principal_values_in_HSE06_MHz": [104, -6.25, -5.78], "axis_of_b_in_HSE06": "0.80 0.54 0.28", "quadrupole_coupling_eQVzz/h_MHz": {"HSE06": 4.2, "DD-PBE0": 3.98, "r²SCAN": 3.73, "PBEsol": 2.36, "PBEsol on the mesh": 2.44}, "η_in_HSE06": 0.31}, {"nucleus": "⁶⁹Ga", "count": 1, "place_Å": "-2.41 1.47 0.05", "from_the_nearest_atom_with_the_most_spin_Å": 1.96, "neighbours": "4 N at 1.92 to 1.96 Å", "spin_on_each_atom": {"HSE06": -0.007, "DD-PBE0": -0.006, "r²SCAN": -0.008, "PBEsol": -0.003, "PBEsol on the mesh": -0.003}, "spin_in_its_sphere_in_HSE06": {"s": -0.005, "p": -0.012, "d": 0.008}, "isotropic_a_MHz": {"HSE06": -96.0, "DD-PBE0": -91.1, "r²SCAN": -94.5, "PBEsol": -73.7, "PBEsol on the mesh": -74.0}, "axial_b_MHz": {"HSE06": -1.34, "DD-PBE0": -1.27, "r²SCAN": -1.82, "PBEsol": -1.64, "PBEsol on the mesh": -1.54}, "principal_values_in_HSE06_MHz": [-98.7, -95.5, -93.8], "axis_of_b_in_HSE06": "-0.65 0.36 0.66", "quadrupole_coupling_eQVzz/h_MHz": {"HSE06": -12.8, "DD-PBE0": -12.5, "r²SCAN": -12.0, "PBEsol": -10.9, "PBEsol on the mesh": -11.0}, "η_in_HSE06": 0.92}, {"nucleus": "⁶⁹Ga", "count": 1, "place_Å": "-0.78 0.51 -2.63", "from_the_nearest_atom_with_the_most_spin_Å": 1.98, "neighbours": "4 N at 1.91 to 1.98 Å", "spin_on_each_atom": {"HSE06": -0.005, "DD-PBE0": -0.004, "r²SCAN": -0.006, "PBEsol": -0.001, "PBEsol on the mesh": -0.001}, "spin_in_its_sphere_in_HSE06": {"s": -0.005, "p": -0.011, "d": 0.008}, "isotropic_a_MHz": {"HSE06": -84.9, "DD-PBE0": -81.1, "r²SCAN": -86.5, "PBEsol": -69.1, "PBEsol on the mesh": -69.0}, "axial_b_MHz": {"HSE06": -2.61, "DD-PBE0": -2.49, "r²SCAN": -2.89, "PBEsol": -2.51, "PBEsol on the mesh": -2.43}, "principal_values_in_HSE06_MHz": [-90.1, -84.7, -79.8], "quadrupole_coupling_eQVzz/h_MHz": {"HSE06": 16.2, "DD-PBE0": 15.5, "r²SCAN": 14.4, "PBEsol": 11.4, "PBEsol on the mesh": 11.7}, "η_in_HSE06": 0.8}, {"nucleus": "⁶⁹Ga", "count": 1, "place_Å": "-2.29 -4.00 0.04", "from_the_nearest_atom_with_the_most_spin_Å": 4.46, "neighbours": "4 N at 1.94 to 1.96 Å", "spin_on_each_atom": {"HSE06": 0.01, "DD-PBE0": 0.011, "r²SCAN": 0.012, "PBEsol": 0.013, "PBEsol on the mesh": 0.013}, "spin_in_its_sphere_in_HSE06": {"s": 0.002, "p": 0.009, "d": 0.002}, "isotropic_a_MHz": {"PBEsol": 16.1, "PBEsol on the mesh": 21.7}, "axial_b_MHz": {"HSE06": 6.85, "DD-PBE0": 7.54, "r²SCAN": 7.92, "PBEsol": 8.9, "PBEsol on the mesh": 8.6}, "principal_values_in_HSE06_MHz": [35.7, 15.2, 15.1], "axis_of_b_in_HSE06": "-0.06 0.94 -0.35", "quadrupole_coupling_eQVzz/h_MHz": {"HSE06": -3.82, "DD-PBE0": -3.37, "r²SCAN": -3.26, "PBEsol": -2.93, "PBEsol on the mesh": -3.16}, "η_in_HSE06": 0.99}, {"nucleus": "¹⁴N", "count": 1, "place_Å": "-2.24 -2.15 -0.57", "from_the_nearest_atom_with_the_most_spin_Å": 2.65, "neighbours": "1 Be at 1.79 Å and 3 Ga at 1.94 to 1.95 Å", "spin_on_each_atom": {"HSE06": 0.09, "DD-PBE0": 0.099, "r²SCAN": 0.104, "PBEsol": 0.124, "PBEsol on the mesh": 0.118}, "spin_in_its_sphere_in_HSE06": {"s": 0.006, "p": 0.065}, "isotropic_a_MHz": {"HSE06": 15.5, "DD-PBE0": 15.1, "r²SCAN": 17.6, "PBEsol": 13.6, "PBEsol on the mesh": 12.9}, "core's_part_of_a_in_HSE06_MHz": -4.6, "axial_b_MHz": {"HSE06": 4.79, "DD-PBE0": 5.23, "r²SCAN": 5.49, "PBEsol": 6.25, "PBEsol on the mesh": 5.93}, "principal_values_in_HSE06_MHz": [25.1, 10.7, 10.7], "axis_of_b_in_HSE06": "0.47 0.88 -0.03", "quadrupole_coupling_eQVzz/h_MHz": {"HSE06": -0.79, "DD-PBE0": -0.77, "r²SCAN": -0.79, "PBEsol": -0.71, "PBEsol on the mesh": -0.72}, "η_in_HSE06": 0.5}, {"nucleus": "⁶⁹Ga", "count": 1, "place_Å": "-3.87 -1.28 0.03", "from_the_nearest_atom_with_the_most_spin_Å": 3.25, "neighbours": "4 N at 1.94 to 1.96 Å", "spin_on_each_atom": {"HSE06": -0.002, "DD-PBE0": -0.002, "r²SCAN": -0.003, "PBEsol": -0.002, "PBEsol on the mesh": -0.002}, "spin_in_its_sphere_in_HSE06": {"s": -0.001, "p": -0.001}, "isotropic_a_MHz": {"HSE06": -12.2, "DD-PBE0": -13.1, "r²SCAN": -16.1, "PBEsol": -19.5, "PBEsol on the mesh": -18.3}, "axial_b_MHz": {"HSE06": 0.68, "DD-PBE0": 0.68, "r²SCAN": 0.75, "PBEsol": 0.64, "PBEsol on the mesh": 0.63}, "principal_values_in_HSE06_MHz": [-13.2, -12.5, -10.8], "axis_of_b_in_HSE06": "0.75 0.58 -0.30", "quadrupole_coupling_eQVzz/h_MHz": {"HSE06": -8.83, "DD-PBE0": -8.57, "r²SCAN": -8.44, "PBEsol": -7.88, "PBEsol on the mesh": -7.99}, "η_in_HSE06": 0.27}], "agreement_between_methods": {"about": "Each is against HSE06. The overlap is 1 − Σ|s − s′|/Σ(|s| + |s′|) over all atoms, and is 1 where their spins are the same. The counts and the mean are over the shells above that have a principal value of 5 MHz or more in HSE06, and the mean is of the changes' sizes, in the principal value whose axis lies nearest to that of HSE06's largest.", "DD-PBE0": {"overlap_of_the_atoms'_spins": 0.97, "shells_with_the_same_sign_of_a": "8 of 8", "same_strongest_shell": true, "mean_change_in_the_largest_principal_value_percent": 5}, "r²SCAN": {"overlap_of_the_atoms'_spins": 0.95, "shells_with_the_same_sign_of_a": "8 of 8", "same_strongest_shell": true, "mean_change_in_the_largest_principal_value_percent": 11}, "PBEsol": {"overlap_of_the_atoms'_spins": 0.8, "shells_with_the_same_sign_of_a": "8 of 8", "same_strongest_shell": false, "mean_change_in_the_largest_principal_value_percent": 27}}, "host_crystal": {"space_group": "P6_3mc", "primitive_cell_Å": ["3.1839 0.0000 0.0000", "-1.5920 2.7574 0.0000", "0.0000 0.0000 5.1846"], "supercell_matrix": [[3, -1, 1], [-2, -3, 2], [1, -2, -2]], "nearest_image_Å": 12.6}, "run_times": ["a rough start in PBEsol or PBEsol+U, an HSE06 relaxation, and the couplings in HSE06 and then in the three other methods, and in PBEsol on a mesh, in VASP (156 atoms): 15,572 s on 32 vCPUs (AMD EPYC)."]}